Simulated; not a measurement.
{"formula": "SrCu4Zn9", "space_group": "I4/mcm", "property": "orbital make-up of the electronic states", "method": {"name": "r²SCAN, with Löwdin's projections of the states", "program": "our DFT code", "known_error": "In our tests on 61 crystals, our DFT code and VASP agreed within 0.05 eV on a centre and 1 point on a share nine times in ten, but another choice of orbitals often changes a share by 10 to 60% of itself, and typically moves a centre by 0.1 eV, or by 0.3 for an early metal's d and 0.7 for a metal's p."}, "notes": ["Our DFT code projects the states on free atoms' orbitals, made orthogonal by Löwdin's method, and our own script averages over energy, so counts and shares are approximate.", "A shell's centre is the mean energy of the middle 80% of its filled states, over all its element's atoms, and its marks are the means around their 10% and 90% points. Its count includes its share of the bonds, so a formally empty shell has one too.", "In our tests against measurement (in arXiv:1505.05245 and arXiv:2007.11150), r²SCAN put the d states of Zn and Cd 1.6 to 3.2 eV too high.", "Energies are from the Fermi level, and states are counted down to −12 eV, or −17 for Zn 3d. A shell may have gaps between its marks, so its centre is a mean and needn't be a level. Weight in a distant band can pull a mark far out, and the centre too.", "Densities of states are of both spins, and are converged to about 5%, except beside narrow peaks and in dips. Those at the Fermi level are averaged over about 0.1 eV, so beside a steep edge they take in its tail.", "The empty d shell of Sr is projected on for the shares, and not for the counts.", "The d shell of Sr is wide enough to take in part of the neighbours' states, so its weight at the Fermi level can be too high."], "caution": "Some of these results are doubtful; see the notes after them.", "structure": {"cell": {"a": 8.449, "c": 11.818}, "sites": [["Sr", "4a", 0, 0, 0.25], ["Cu", "16l", 0.1762, 0.6762, 0.1118], ["Zn", "4d", 0, 0.5, 0], ["Zn", "16k", 0.0647, 0.2012, 0], ["Zn", "16l", 0.1248, 0.6248, 0.3153]], "relaxed_in": "r²SCAN", "starting_structure": "a guess, made by putting other elements into another crystal's structure, and relaxing or resizing it with learned potentials"}, "values": {"filled_shells": {"Cu 3d": {"electrons_per_atom": 9.8, "centre_eV": -3.19, "lower_mark_eV": -4.1, "upper_mark_eV": -2.5}, "Zn 3d": {"electrons_per_atom": 10.0, "centre_eV": -7.51, "lower_mark_eV": -8.2, "upper_mark_eV": -7.0}}, "states_at_the_fermi_level_per_eV_per_atom": 0.41, "mean_states_per_eV_per_atom_in_ranges_from_the_fermi_level": {"−1.5 to 0 eV": 0.36, "−0.3 to 0 eV": 0.39, "0 to 0.3 eV": 0.35, "0 to 1.5 eV": 0.2}, "shares_at_the_fermi_level_percent": {"Sr 4d": 14, "Cu 3d": 7, "Zn 3d": 1, "the rest": 77}, "states_at_the_fermi_level_per_eV_per_atom_of_its_element": {"Sr 4d": 0.83, "Cu 3d": 0.099, "Zn 3d": 0.008}}, "ground_state": {"method": "r²SCAN", "program": "our DFT code", "energy_above_hull_meV_per_atom": 0, "magnetic_order": "none"}, "notes_on_the_results": {"notes": ["Within 1.5 eV of the Fermi level the density of states, per eV and atom and averaged over about 0.1 eV, is highest (0.41) at the Fermi level. Within 1.5 eV of the Fermi level it is lowest (0.079) at +1.10 eV.", "The rest of the states lies in shells that aren't named, such as most elements' outer s, or in no orbital, as between the atoms. At the Fermi level it is so large that the named shells are a poor description. Most metals' empty p shells aren't projected on, so their neighbours' counts and shares take in part of that weight."]}, "run_times": {"this_property": ["Our DFT code, r²SCAN single point with density of states, 2 runs (28 atoms, 6×6×6 k-mesh, 11×11×11 k-mesh for the density of states): 88 s to 2.3 min each on 16 vCPUs.", "Of these, the runs added for the analysis of the shells (methods run: r²SCAN) used 37 vCPU-minutes.", "Of these, the runs added for the analysis of the Fermi level (methods run: r²SCAN) used 23 vCPU-minutes.", "A calculation may also rest on runs that weren't added for it."]}}